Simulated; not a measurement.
{"formula": "CuFeO2", "space_group": "R-3m", "property": "electronic permittivity and Born charges", "method": {"name": "HSE06 perturbation theory, with the ions held, on the structure from r²SCAN+U (U = 2.5 eV on Fe), in its magnetic order and averaged over that order's domains", "program": "dft", "known_error": "In our tests of HSE06 on 15 magnetic insulators, beside four in which it gave no value or didn't finish, the electronic permittivity was typically 6% from the measured one, and no crystal's mean error was much over 10%, except in two compounds of Eu, whose values were 20 and 51% too high."}, "notes": ["The structure's stability wasn't tested in HSE06.", "The remaining notes are on the crystal's structure and ground state.", "r²SCAN binds monovalent Cu in oxides too weakly against divalent Cu and the metal, by about 0.1 eV for each Cu atom in our test against measurement. So it makes Cu₂O unstable against CuO and Cu, though the real one is stable.", "In our tests on oxides, the gap in r²SCAN with a U missed measured ones by 0.5 eV on average, and was about as often too wide as too narrow.", "r²SCAN+U can choose the wrong magnetic order, or give one to a crystal that really has none."], "caution": "Some of these results are doubtful; see the notes after them.", "structure": {"cell": {"a": 3.04, "c": 17.134}, "sites": [["Cu", "3a", 0, 0, 0], ["Fe", "3b", 0, 0, 0.5], ["O", "6c", 0, 0, 0.1066]], "relaxed_in": "r²SCAN+U (U = 2.5 eV on Fe)", "starting_structure": "a measured one from the Crystallography Open Database"}, "values": {"electronic_permittivity": null, "refractive_index": null, "principal_refractive_indices": null, "birefringence": null, "reflectance_below_the_gap": null, "electronic_polarisability_Å3_per_formula_unit": null, "electronic_permittivity_tensor": null, "born_charges_e": null}, "ground_state": {"method": "r²SCAN+U", "program": "dft", "energy_above_hull_meV_per_atom": 12, "magnetic_order": "antiferromagnetic"}, "notes_on_the_results": {"notes": ["The numbers that follow are only as calculated, and are too unsure to count as results. The response to a field didn't converge with the k-points of our usual mesh, and a run on a finer one gave no result.", "Electronic permittivity ε∞, with the ions held: 6.52 in the plane of a and b and 5.52 along c, with a mean of 6.19. Well below the gap and above the vibrations, the mean gives a refractive index of 2.488, and the birefringence is 0.205, with the lower index for a field along c.", "Born charges in e, as means over directions: Cu +0.78 (principal values +0.52, +0.52 and +1.30), Fe +3.74 (principal values +2.68, +4.27 and +4.27), O −2.26 (principal values −2.40, −2.40 and −1.99).", "Where the gap without exact exchange is narrow or closed, as it is here, HSE06's electronic permittivity can be far off.", "The remaining notes are on the crystal's structure and ground state.", "In its magnetic order, a distortion strains the crystal by up to 0.2%, which is averaged out in the structure that is given."]}, "run_times": {"this_property": ["HSE06 single point (16 atoms, 48 k-points, spin-polarised): 40 s on 16 vCPUs (AMD EPYC).", "HSE06 DFPT permittivity and Born charges with their ground state (16 atoms, 48 k-points, spin-polarised): 59 min on 32 vCPUs (AMD EPYC).", "PBEsol+U single point (16 atoms, 54 k-points, spin-polarised): 32 s on 4 vCPUs (Intel Xeon).", "PBEsol+U single point (16 atoms, 240 k-points, spin-polarised): 35 s on 16 vCPUs (Intel Xeon).", "PBEsol+U single point with band energies, 2 runs (16 atoms, 240 k-points, spin-polarised): 17 s (bands at 30 k-points) and 32 s (bands at 205 k-points) on 16 vCPUs (Intel Xeon).", "HSE06 DFPT permittivity and Born charges with their ground state, unfinished (16 atoms, 192 k-points, spin-polarised): 10 h on 32 vCPUs (AMD EPYC).", "Together these used 352 vCPU-hours."]}}